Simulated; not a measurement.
{"formula": "TeSeO4", "space_group": "Cc", "property": "surface energy and band edges", "of": {"face": "(1 5 0)", "termination": "Se, with O at 0.10 Å beneath it as cut"}, "method": {"name": "r²SCAN on a slab, with HSE06 for the band edges that are marked so", "program": "dft", "known_error": "In our tests on ten faces, ionisation energies were on average 0.4 eV off in HSE06 and 0.8 in r²SCAN, and up to 1.1 and 1.7 too low (MgO), and seven faces' affinities 0.3 and 0.4 eV off on average, and up to 0.9 and 1.2; the surface energy is untested."}, "notes": ["The band edges are the crystal's own, and leave out the face's states in the gap.", "The cut breaks 5.0 Te–O (2.05 to 2.23 Å) and 2.5 Se–O (1.72 to 1.73 Å) bonds per nm², for the two new faces together.", "The slab is bare and stoichiometric. A learned potential (PET-OMat) chose its cut and starting positions, from which r²SCAN relaxed it, with its middle held. A reconstruction may have been missed.", "The remaining notes are on the crystal's structure and ground state.", "The gap in r²SCAN is typically 20 to 30% too narrow, by our tests.", "With spin–orbit coupling a gap in r²SCAN is usually too narrow, so it needn't be nearer the real one than the gap without."], "caution": "Some of these results are doubtful; see the notes after them.", "structure": {"cell": {"a": 8.078, "b": 12.558, "c": 4.461, "beta": 123.4}, "sites": [["Te", "4a", 0, 0.1107, 0], ["Se", "4a", 0.0015, 0.3777, 0.2584], ["O", "4a", 0.1882, 0.3902, 0.1808], ["O", "4a", 0.3147, 0.1068, 0.3124], ["O", "4a", 0.4979, 0.4528, 0.885], ["O", "4a", 0.4988, 0.2544, 0.8238]], "relaxed_in": "r²SCAN", "starting_structure": "a measured one from the Crystallography Open Database", "slab": {"atoms": 96, "thickness_A": 18.8, "surface_cell": {"a": 4.46, "b": 18.12, "gamma": 83.0}}}, "values": {"surface_energy_J_per_m2": 0.48, "ionisation_energy_eV": 6.9, "electron_affinity_eV": 3.49, "ionisation_energy_hse06_eV": 7.41, "electron_affinity_hse06_eV": 3.22, "gap_at_face_eV": 3.29, "empty_surface_states_below_conduction_bottom_eV": 0.12, "tensile_surface_stress_averaged_over_directions_N_per_m": 0.2, "outer_atoms_move_out_from_slab_middle_A": {"Se": -0.06}}, "ground_state": {"method": "r²SCAN", "program": "dft", "energy_above_hull_meV_per_atom": 0, "magnetic_order": "none"}, "notes_on_the_results": {"notes": ["Relaxing forms new Se–O bonds of 1.83 Å in place of severed ones.", "It moves O atoms by up to 2.5 Å, so the values are of a face that has rearranged, and may no longer end as it was cut.", "The values leave out spin–orbit coupling, which takes the crystal's gap from 3.41 to 3.28 eV, and can move both band edges.", "The remaining notes are on the crystal's structure and ground state.", "The crystal's structure is within 0.1 Å of space group Ima2.", "The crystal's relaxation began in space group P1 with 12 atoms in the primitive cell, and ended within 0.03 Å of the higher symmetry of space group Cc."]}, "run_times": {"this_property": ["The learned potential PET-OMat, first guess at the structure, which DFT may not use (12 atoms): 6 s on 4 vCPUs (AMD EPYC).", "The learned potential PET-OMat, screening and relaxations of candidate slabs, 5 runs (at most 128 atoms): from 98 s (1 face) to 8.8 min (13 faces) on 16 vCPUs (Intel Xeon), summing to 18 min.", "r²SCAN relaxation in a fixed cell, 6 runs (cell with vacuum): from 61 s (24 atoms, 12 k-points, 7 steps) to 21 min (96 atoms, 4 k-points, 10 steps) on 16 vCPUs, summing to 50 min.", "r²SCAN single point, 7 runs: from 6 s (12 atoms, 60 k-points) to 24 s (48 atoms, 3 k-points, cell with vacuum) on 4 vCPUs (AMD EPYC), summing to 86 s.", "r²SCAN single point, 11 runs: from 13 s (24 atoms, 36 k-points) to 14 min (120 atoms, 6 k-points, cell with vacuum) on 16 vCPUs, summing to 32 min.", "r²SCAN single point (120 atoms, 40 k-points, cell with vacuum): 16 min on 32 vCPUs (AMD EPYC).", "r²SCAN single point with band energies, 3 runs (cell with vacuum): from 55 s (36 atoms, 15 k-points, bands at 35 k-points) to 22 min (96 atoms, 10 k-points, bands at 16 k-points) on 16 vCPUs (AMD EPYC), summing to 35 min.", "r²SCAN single point with band energies (12 atoms, 45 k-points, bands at 1 k-point): 7 s on 4 vCPUs (AMD EPYC).", "HSE06 single point with band energies (12 atoms, 45 k-points, bands at 6 k-points): 1.9 min on 16 vCPUs (Intel Xeon).", "HSE06 single point, 3 runs (cell with vacuum): from 2.4 min (24 atoms, 6 k-points) to 15 min (60 atoms, 3 k-points) on 16 vCPUs, summing to 27 min.", "Together these used 52 vCPU-hours.", "These runs were for 5 cuts of its faces together."]}}